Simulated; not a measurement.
{"formula": "AgMg2InSe4", "space_group": "Cm", "property": "Raman spectrum", "method": {"name": "harmonic modes at Γ, from force constants by displacements in r²SCAN+rVV10, and Born charges and Raman tensors by perturbation theory in r²SCAN, with Placzek's formula for a powder's areas at 532 nm and 300 K, off resonance", "program": "The DFT code, with our own scripts for the modes, their symmetries and their areas", "known_error": "In our tests on 40 insulators, half of 110 measured Raman lines were met within 1.4%, and nine in ten within 7%."}, "notes": ["Strongest means of largest area. Widths aren't calculated, and a narrow line may stand taller.", "Only a few kinds of bond are examined in naming a mode's motion, so it may also stretch others.", "Stability away from Γ wasn't calculated.", "The remaining notes are on the crystal's structure and ground state.", "r²SCAN+rVV10 puts Cu's and Ag's filled d levels too high, so such a compound's gap is typically 0.6 to 1.1 eV too narrow, and can close."], "caution": "Some of these results are doubtful; see the notes after them.", "structure": {"cell": {"a": 15.444, "b": 4.238, "c": 7.34, "beta": 117.11}, "sites": [["Ag", "2a", 0, 0, 0], ["Mg", "2a", 0.2277, 0, 0.5757], ["Mg", "2a", 0.7388, 0, 0.0929], ["In", "2a", 0.4761, 0, 0.52], ["Se", "2a", 0.1876, 0, 0.2022], ["Se", "2a", 0.413, 0, 0.7843], ["Se", "2a", 0.6687, 0, 0.6945], ["Se", "2a", 0.9296, 0, 0.2799]], "relaxed_in": "r²SCAN+rVV10", "starting_structure": "a calculated one, made by putting other elements into a structure from the Materials Project or the Crystallography Open Database and relaxing it with the learned potential PET-OMat"}, "values": {"lines_allowed_by_symmetry": 21, "strongest_line_cm-1": null, "strongest_line_percent_of_area": null, "strongest_line_efficiency_1e-9_per_cm_per_sr": null, "total_efficiency_1e-9_per_cm_per_sr": null, "lines": [{"frequency_cm-1": 20, "symmetry": "A″", "area_percent_of_strongest": null, "kinetic_energy_and_motion": "Ag 48%, Se 41%"}, {"frequency_cm-1": 38, "symmetry": "A′", "area_percent_of_strongest": null, "kinetic_energy_and_motion": "Ag 42%, Se 36%"}, {"frequency_cm-1": 48, "symmetry": "A′", "area_percent_of_strongest": null, "kinetic_energy_and_motion": "Se 57%, In 23%"}, {"frequency_cm-1": 50, "symmetry": "A′", "area_percent_of_strongest": null, "kinetic_energy_and_motion": "Se 42%, Ag 35%"}, {"frequency_cm-1": 53, "symmetry": "A″", "area_percent_of_strongest": null, "kinetic_energy_and_motion": "Se 49%, In 40%"}, {"frequency_cm-1": 69, "symmetry": "A″", "area_percent_of_strongest": null, "kinetic_energy_and_motion": "Se 75%, Mg 25%"}, {"frequency_cm-1": 109, "symmetry": "A′", "area_percent_of_strongest": null, "kinetic_energy_and_motion": "Se 59%, Ag 27%"}, {"frequency_cm-1": 136, "symmetry": "A′", "area_percent_of_strongest": null, "kinetic_energy_and_motion": "Se 53%, Ag 30%"}, {"frequency_cm-1": 150, "symmetry": "A″", "area_percent_of_strongest": null, "kinetic_energy_and_motion": "Se 66%, Ag 32%"}, {"frequency_cm-1": 167, "symmetry": "A′", "area_percent_of_strongest": null, "kinetic_energy_and_motion": "Se 85%"}, {"frequency_cm-1": 169, "symmetry": "A′", "area_percent_of_strongest": null, "kinetic_energy_and_motion": "Se 94%"}, {"frequency_cm-1": 178, "symmetry": "A′", "area_percent_of_strongest": null, "kinetic_energy_and_motion": "Se 89%"}, {"frequency_cm-1": 183, "symmetry": "A″", "area_percent_of_strongest": null, "kinetic_energy_and_motion": "Se 66%, In 33%; stretches In–Se"}, {"frequency_cm-1": 189, "symmetry": "A′", "area_percent_of_strongest": null, "kinetic_energy_and_motion": "Se 64%, In 35%; stretches In–Se"}, {"frequency_cm-1": 225, "symmetry": "A′", "area_percent_of_strongest": null, "kinetic_energy_and_motion": "Se 52%, In 47%; stretches In–Se"}, {"frequency_cm-1": 249, "symmetry": "A″", "area_percent_of_strongest": null, "kinetic_energy_and_motion": "Mg 75%, Se 25%; stretches Mg–Se"}, {"frequency_cm-1": 249, "symmetry": "A′", "area_percent_of_strongest": null, "kinetic_energy_and_motion": "Mg 81%, Se 16%; stretches Mg–Se"}, {"frequency_cm-1": 273, "symmetry": "A′", "area_percent_of_strongest": null, "kinetic_energy_and_motion": "Mg 81%, Se 19%; stretches Mg–Se"}, {"frequency_cm-1": 287, "symmetry": "A′", "area_percent_of_strongest": null, "kinetic_energy_and_motion": "Mg 80%, Se 19%; stretches Mg–Se"}, {"frequency_cm-1": 312, "symmetry": "A′", "area_percent_of_strongest": null, "kinetic_energy_and_motion": "Mg 91%; stretches Mg–Se"}, {"frequency_cm-1": 314, "symmetry": "A″", "area_percent_of_strongest": null, "kinetic_energy_and_motion": "Mg 77%, Se 23%; stretches Mg–Se"}], "optical_modes_by_where_symmetry_allows_them": {"Raman and infrared": "14A′ + 7A″"}, "mean_electronic_permittivity": 5.92}, "ground_state": {"method": "r²SCAN+rVV10", "program": "dft", "energy_above_hull_meV_per_atom": 36, "magnetic_order": "none"}, "notes_on_the_results": {"notes": ["In r²SCAN+rVV10 the least direct gap is only 0.60 eV, under our limit of 0.7 eV, below which a response of third order depends strongly on the gap, and may not be converged. So the lines' areas are unsettled, and nothing that rests on them counts as a value.", "Its lines under 50 cm⁻¹ aren't counted among the strongest, in the shares or in the efficiencies. They lie close to the laser's own line, and their areas go nearly as the inverse square of an unsure frequency. As calculated, and in percent of the strongest line above 50 cm⁻¹, those areas are 7 at 20, 20 at 38, 17 at 48 and 19 at 50 cm⁻¹.", "By the unsettled areas, the line of largest area above 50 cm⁻¹, at 178 cm⁻¹ and of symmetry A′, has an efficiency of 1714 × 10⁻⁹ per cm and steradian, and 17% of the area of all the transverse lines above 50 cm⁻¹. Together, they have 9923 × 10⁻⁹ per cm and steradian.", "The line at 136 cm⁻¹ is 100% as strong as the strongest, so a small error could make them change places.", "In the vibration at 178 cm⁻¹, with the largest move of an atom taken as 0.1 Å, the first-order changes of length include +0.01 to +0.04 Å for Mg–Se (2.52 to 2.62 Å long, and changing most at 2.61), −0.07 to −0.03 Å for In–Se (2.54 to 2.65 Å long, and changing most at 2.64) and −0.11 to +0.07 Å for Ag–Se (2.58 to 2.73 Å long, and changing most at 2.58).", "For the three strongest lines above 50 cm⁻¹ by the unsettled areas, the sites with at least 15% of the kinetic energy are: Se4 (39%), Se3 (19%) and Se1 (19%) in the A′ line at 178 cm⁻¹; Se2 (32%), Ag (30%) and Se4 (16%) in the A′ line at 136 cm⁻¹; Se1 (48%) and Se4 (22%) in the A′ line at 167 cm⁻¹. An element's sites are numbered in the structure's order.", "With a least direct gap of only 0.60 eV in r²SCAN+rVV10, the Raman strengths are rough, and in our test a gap of 1.2 eV gave ZnO the wrong strongest line. They grow fast as a gap narrows, so any error in the gap shows in them, and a laser of 2.33 eV that is near the real gap, or above it, gives other strengths, by resonance.", "Polar modes are given at their transverse frequencies, with only the Raman area that is scattered within about 15 cm⁻¹ of those. Their longitudinal and oblique waves scatter at other frequencies, up to 330 cm⁻¹, and are left out of the lines, the total and the shares."]}, "run_times": {"this_property": ["r²SCAN+rVV10 finite-difference Γ-point phonons with their ground state (8 atoms, 200 k-points): 4.1 min on 16 vCPUs (AMD EPYC).", "r²SCAN DFPT permittivity and Born charges with their ground state (8 atoms, 200 k-points, further k-points of its own for the field's response): 84 s on 16 vCPUs (AMD EPYC).", "r²SCAN DFPT Raman tensors and χ⁽²⁾ with their ground state (8 atoms, 108 k-points, 600-point k-mesh for the density and further k-points of its own for the field's response): 10 min on 16 vCPUs (AMD EPYC).", "Together these used 4.2 vCPU-hours."]}}